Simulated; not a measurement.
{"formula": "LiPaSnS4", "space_group": "Imma", "property": "band gap", "method": {"name": "HSE06, without phonons or spin–orbit coupling, but for the values that name the coupling", "program": "dft", "known_error": "In our three tests on gaps that end in an empty f level, HSE06 without spin–orbit coupling lay 0 to 1.1 eV above the measured optical gap."}, "notes": ["The change that spin–orbit coupling makes to the gap is from HSE06 made self-consistent with it.", "Coordinates of k are in the reciprocal axes of the conventional cell.", "The remaining notes are on the crystal's structure and ground state.", "Few compounds of Pa have been made, so a missing competing phase is likelier than usual."], "structure": {"cell": {"a": 7.733, "b": 8.077, "c": 11.587}, "sites": [["Li", "4e", 0, 0.25, 0.6416], ["Pa", "4a", 0, 0, 0], ["Sn", "4c", 0.25, 0.25, 0.25], ["S", "8h", 0, 0.0027, 0.7775], ["S", "8i", 0.232, 0.25, 0.0049]], "relaxed_in": "r²SCAN+rVV10", "starting_structure": "a calculated one from the Alexandria database"}, "values": {"band_gap_eV": 1.41, "gap_type": "indirect", "valence_top_at": "zone-boundary point k = (0.5, 0, 0.5)", "conduction_bottom_at": "Γ", "least_direct_gap_eV": 1.46, "least_direct_gap_at": "zone-boundary point k = (0, 0, 1)", "band_gap_with_spin_orbit_eV": 1.28, "gap_type_with_spin_orbit": "indirect, but nearly direct", "least_direct_gap_with_spin_orbit_eV": 1.3}, "ground_state": {"method": "r²SCAN+rVV10", "program": "dft", "energy_above_hull_meV_per_atom": 67, "band_gap_eV": 0.7, "band_gap_with_spin_orbit_eV": 0.52, "magnetic_order": "none"}, "notes_on_the_results": {"notes": ["The coupling changes the ground state's gap by at most a third, and on average narrows its direct gaps by under a third of the least one, so the bands are taken not to be inverted by it."]}, "run_times": {"this_property": ["HSE06 single point with band energies, 3 runs (14 atoms): from 64 s (16 k-points, bands at 4 k-points) to 3.6 min (48 k-points, bands at 4 k-points) on 16 vCPUs (Intel Xeon), summing to 7.3 min.", "HSE06+SOC single point with band energies (14 atoms, 3×3×3 k-mesh, bands at 2 k-points): 4.3 min on 32 vCPUs (Intel Xeon).", "Together these used 4.2 vCPU-hours."]}}